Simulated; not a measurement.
{"formula": "RbPuGeSe4", "space_group": "P-1", "property": "electric field gradients and quadrupole couplings", "method": {"name": "r²SCAN+rVV10", "program": "dft", "known_error": "In our tests on 74 crystals, none a known magnet or with a U, 83 quadrupole couplings lay typically 10% from the measured ones, but small ones can be far off, and in four salts with nearly degenerate d orbitals Fe's Mössbauer splittings were mostly 1.6 to 3 times too large."}, "notes": ["The gradients are for atoms at rest. Vzz is the tensor's principal value of largest size. A coupling is the size of eQVzz/h, for the isotope's tabulated quadrupole moment Q (Stone, IAEA, INDC(NDS)-0833, 2021). A site's number counts its element's sites in the structure's order.", "Spin–orbit coupling is left out, which can move the gradients at and beside Pu. In our tests it moved some heavy elements' by next to nothing, and Bi's in Bi₂Se₃ by over half.", "The gradients are those of the magnetic state, whose order, uneven filling of the orbitals or slight distortion can give a site a gradient or an asymmetry that the structure's symmetry forbids. Where it makes a site's atoms differ, the largest is given. An NQR line leaves out the hyperfine field of that order, which would split it.", "The remaining notes are on the crystal's structure and ground state.", "A partly filled 5f shell has several states in r²SCAN, and a calculation can end in one that is up to 0.1 eV per atom above the lowest, with another gap and another ranking of the magnetic orders. An order of the 5f electrons can distort a crystal far more here than it really does: in our tests it strained a cubic one by 3.5%.", "r²SCAN puts the filled 5f levels of plutonium too high and the empty ones too low, so the real gap may be much wider than r²SCAN's.", "With spin–orbit coupling a gap in r²SCAN+rVV10 is usually too narrow, so it needn't be nearer the real one than the gap without.", "r²SCAN+rVV10 can choose the wrong magnetic order, or give one to a crystal that really has none."], "caution": "Some of these results are doubtful; see the notes after them.", "values": {"sites": {"Rb": {"Vzz_1e21_V_per_m2": 2.39, "asymmetry": 0.23, "Vzz_axis": "at 56° to its shortest bond (to Se)", "isotope": "87Rb", "quadrupole_coupling_size_MHz": 7.72, "highest_NQR_line_MHz": 3.89}, "Pu": {"Vzz_1e21_V_per_m2": null}, "Ge": {"Vzz_1e21_V_per_m2": -2.4, "asymmetry": 0.56, "isotope": "73Ge", "quadrupole_coupling_size_MHz": 11.4, "highest_NQR_line_MHz": 1.85}, "Se1": {"Vzz_1e21_V_per_m2": 32.7, "asymmetry": 0.05}, "Se2": {"Vzz_1e21_V_per_m2": 28.3, "asymmetry": 0.04}, "Se3": {"Vzz_1e21_V_per_m2": 34.6, "asymmetry": 0.15}, "Se4": {"Vzz_1e21_V_per_m2": 29.3, "asymmetry": 0.19}}}, "structure": {"cell": {"a": 6.836, "b": 7.003, "c": 9.225, "alpha": 89.23, "beta": 71.4, "gamma": 84.14}, "sites": [["Rb", "2i", 0.2502, 0.2467, 0.4419], ["Pu", "2i", 0.2363, 0.2067, 0.9473], ["Ge", "2i", 0.2181, 0.7485, 0.177], ["Se", "2i", 0.004, 0.5004, 0.2024], ["Se", "2i", 0.0283, 0.9793, 0.7729], ["Se", "2i", 0.423, 0.7304, 0.3366], ["Se", "2i", 0.4259, 0.7742, 0.9198]], "relaxed_in": "r²SCAN+rVV10", "starting_structure": "a calculated one from the Alexandria database"}, "ground_state": {"method": "r²SCAN+rVV10", "program": "dft", "energy_above_hull_meV_per_atom": 0, "magnetic_order": "ferromagnetic", "kind_of_order_is_decided_in_this_method": false}, "notes_on_the_results": {"notes": ["In 10²¹ V/m², Vzz comes out as +15.3 (asymmetry 0.85) at Pu. That isn't given as a value, since the f shell may be partly filled, and this calculation can't be relied on for which of its orbitals are filled.", "Where the asymmetry is near 1, Vzz's sign and axis say little.", "The remaining notes are on the crystal's structure and ground state.", "The crystal's relaxation began in space group P2_1/m with 14 atoms in the primitive cell, and didn't keep that symmetry.", "The ground state's moments on plutonium are the spins alone, without the orbital moments that spin–orbit coupling brings. The real moments on plutonium, and their order, may be quite different, or they may vanish.", "The magnetic order is undecided, since an order that lay near or below parallel spins in rougher runs has no final run on this structure."]}, "run_times": {"this_property": ["r²SCAN+rVV10 single point with electric field gradients (28 atoms, 48 k-points, spin-polarised): 8.2 min on 16 vCPUs (Intel Xeon)."]}}